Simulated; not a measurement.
{"formula": "La3ZnSi", "space_group": "P-1", "property": "magnetic ground state among collinear orders", "method": {"name": "r²SCAN", "program": "dft", "known_error": "On metals with no moment on V to Ni or in an f shell in our tests, it told rightly whether a magnet has a net moment or is an antiferromagnet in 4 of 7, gave moments to 7 of 18 that have no magnetic order, and made weak magnets' moments several times too large. Its competing phases and elements may have used any of our builds. Put on one zero, their energies agreed within 0.13 meV per atom in nine of ten, but about one magnetic run in fifty ended in another state."}, "notes": ["The moments are spins alone, and a site's is that within a sphere whose radius is about 0.4 of its atom's shortest bond.", "A label such as La1 counts that element's sites, in the structure's order.", "The polarisation is averaged over about 0.1 eV."], "caution": "Some of these results are doubtful; see the notes after them.", "values": {"magnetic_order": "ferromagnetic", "kind_of_order_is_decided_in_this_method": false, "net_moment_μB_per_formula_unit": 0.87, "magnetisation_T": 0.069, "site_moments_μB": {"La1": 0.13, "La2": 0.04, "La3": 0.13}, "spin_polarisation_at_fermi_level_percent": 21, "list_of_orders": [{"order": "parallel spins", "energy_meV_per_magnetic_atom": 0}, {"order": "no moments", "energy_meV_per_magnetic_atom": 15.1}]}, "structure": {"cell": {"a": 4.233, "b": 7.878, "c": 9.065, "alpha": 86.43, "beta": 87.71, "gamma": 77.39}, "sites": [["La", "2i", 0.0329, 0.4123, 0.1644], ["La", "2i", 0.23, 0.021, 0.8258], ["La", "2i", 0.3418, 0.6928, 0.4182], ["Zn", "2i", 0.2409, 0.0839, 0.4304], ["Si", "2i", 0.3946, 0.7169, 0.0716]], "relaxed_in": "r²SCAN", "starting_structure": "a calculated one from the Alexandria database"}, "ground_state": {"method": "r²SCAN", "program": "dft", "energy_above_hull_meV_per_atom": 76}, "notes_on_the_results": {"notes": ["By their coarse meshes of k-points, the list's energies can be several meV off.", "The magnetic order is undecided, since a rougher run with opposed spins, which are slight within the atomic spheres, ended near or below parallel spins and wasn't followed up. The values are for the lowest of the other states. DFT often gives a metal weak moments that the real one lacks, so this one's may not be real.", "No state is clearly lower than this one, of those found from seven collinear starts. The list's distances and energies, per magnetic atom, are from rougher runs with fewer k-points, on the structure relaxed from parallel spins. With the two compared states relaxed and with the full k-points, the best other state lies 7.2 meV per magnetic atom higher. One rougher run, whose opposed spins are slight within the atomic spheres, ended 0.2 meV per magnetic atom above parallel spins, and isn't counted among the other states. So parallel spins may lead by less or not at all. The atoms that count as magnetic here are 2/3 of the La."]}}